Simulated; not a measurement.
{"formula": "FeGa2Se4", "space_group": "I-4", "property": "band gap and magnetic moments under pressure", "method": {"name": "r²SCAN, from cells of slightly less and more volume with the shape and atoms relaxed, at 0 K", "program": "dft", "known_error": "In our tests of r²SCAN on nine mostly stiff crystals without moments, the gap's dE/d ln V was on average 1.0 eV from the measured one and its dE/dP 7 meV per GPa, though a soft crystal's error per GPa can be many times that, and those tests say nothing of a magnet's slopes."}, "notes": ["The remaining notes are on the crystal's structure and ground state.", "r²SCAN can choose the wrong magnetic order, or give one to a crystal that really has none."], "caution": "The crystal's structure or ground state is in some doubt; see the notes after the results.", "structure": {"cell": {"a": 5.649, "c": 10.729}, "sites": [["Fe", "2a", 0, 0, 0], ["Ga", "2b", 0, 0, 0.5], ["Ga", "2c", 0, 0.5, 0.25], ["Se", "8g", 0.2454, 0.2602, 0.8691]], "relaxed_in": "r²SCAN", "starting_structure": "a calculated one from the Alexandria database"}, "values": {"gap_slope_with_pressure_meV_per_GPa": null, "gap_slope_with_log_volume_eV": null, "least_direct_gap_slope_with_log_volume_eV": null, "log_moment_slope_with_log_volume": null, "hydrostatic_bulk_modulus_GPa": null}, "ground_state": {"method": "r²SCAN", "program": "dft", "energy_above_hull_meV_per_atom": 11, "band_gap_eV": 0.58, "magnetic_order": "antiferromagnetic"}, "notes_on_the_results": {"notes": ["Under pressure the cell's shape doesn't follow smoothly, so the numbers that follow may be far off, and don't count as results. With 2% less and more volume (steps of 0.02 in ln V), and the shape and atoms relaxed, in the same magnetic order, the pressure changes by +0.95 and −0.88 GPa, which is a bulk modulus of 45.9 GPa. Each 1% of volume changes a by 0.34% and c by 0.32%. The r²SCAN gap changes by −20 meV when squeezed and by +16 meV when stretched, so dE/d ln V is 0.90 eV and dE/dP is −19.5 meV per GPa. The least direct gap changes by −24 meV when squeezed and by +19 meV when stretched, so its dE/d ln V is 1.07 eV and its dE/dP is −23.3 meV per GPa. The integral of the spin density's size, which is 0.56 μB per atom, changes by −0.09% when squeezed and by +0.11% when stretched, so d ln m/d ln V is 0.05.", "The remaining notes are on the crystal's structure and ground state.", "Another structure of this formula, one from the Materials Project in space group P-42m, lies 7 meV per atom below the crystal.", "Without a U, the gap in r²SCAN of a compound with moments on an open d shell can be several times too narrow."]}, "run_times": {"this_property": ["r²SCAN relaxation in a fixed cell, 11 runs (14 atoms, 126 k-points, spin-polarised): from 97 s to 2.4 min (both of those: 5 steps) on 16 vCPUs (AMD EPYC), summing to 23 min.", "r²SCAN single point with band energies, 3 runs (14 atoms, 126 k-points, spin-polarised): from 54 s (bands at 64 k-points) to 68 s (bands at 65 k-points) on 16 vCPUs (AMD EPYC), summing to 3.1 min.", "Together these used 6.8 vCPU-hours."]}}